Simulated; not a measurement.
{"formula": "CsEuMgSe3", "space_group": "Cmcm", "property": "magnetic ground state among collinear orders", "method": {"name": "r²SCAN+rVV10", "program": "dft", "known_error": "On compounds whose moments are Eu's in our tests, it told rightly whether a magnet has a net moment or is an antiferromagnet in 40 of 65, gave a net moment to 25 of the 51 antiferromagnets, and gave moments to all 6 that have no magnetic order. Its competing phases and elements may have used any of our builds. Put on one zero, their energies agreed within 0.13 meV per atom in nine of ten, but about one magnetic run in fifty ended in another state."}, "notes": ["The moments are spins alone, and a site's is that within a sphere whose radius is about 0.4 of its atom's shortest bond.", "A label such as Se1 counts that element's sites, in the structure's order.", "r²SCAN can make the volume of a compound of divalent Eu 5% too small."], "caution": "Some of these results are doubtful; see the notes after them.", "values": {"magnetic_order": "antiferromagnetic", "kind_of_order_is_decided_in_this_method": false, "net_moment_μB_per_formula_unit": 0.0, "site_moments_μB": {"Eu": [6.42, -6.42], "Se1": [0.05, -0.05], "Se2": [0.14, -0.14]}, "list_of_orders": [{"order": "the ground state's order (spins opposed in none of the Eu–Eu pairs at 4.36 Å, none at 5.71 Å and all at 8.06 Å)", "energy_meV_per_magnetic_atom": -0.7}, {"order": "parallel spins", "energy_meV_per_magnetic_atom": 0}, {"order": "spins opposed in none of the Eu–Eu pairs at 4.36 Å, half at 5.71 Å and all at 8.06 Å", "energy_meV_per_magnetic_atom": 3.4}, {"order": "spins opposed in none of the Eu–Eu pairs at 4.36 Å, half at 5.71 Å and none at 8.06 Å", "energy_meV_per_magnetic_atom": 4.2}, {"order": "spins opposed in none of the Eu–Eu pairs at 4.36 Å, all at 5.71 Å and all at 8.06 Å", "energy_meV_per_magnetic_atom": 8.0}]}, "structure": {"cell": {"a": 4.364, "b": 15.508, "c": 11.428}, "sites": [["Cs", "4c", 0, 0.26, 0.25], ["Eu", "4a", 0, 0, 0], ["Mg", "4c", 0, 0.5373, 0.25], ["Se", "4c", 0, 0.9462, 0.25], ["Se", "8f", 0, 0.3801, 0.5576]], "relaxed_in": "r²SCAN+rVV10", "starting_structure": "a calculated one from the Alexandria database"}, "ground_state": {"method": "r²SCAN+rVV10", "program": "dft", "energy_above_hull_meV_per_atom": 54}, "notes_on_the_results": {"notes": ["By their coarse meshes of k-points, the list's energies can be several meV off.", "The magnetic order is undecided, since the lowest states are too close to rank with confidence. One of them has a net moment of 6.0 μB per formula unit, and the values are for another. Spins are parallel out to 7.19 Å, and opposed in all of the Eu–Eu pairs at 8.06 Å and in none at 8.73 Å. The spins form alternating (010) layers, 7.8 Å apart. The pairs that Se bridges at over 140° are Eu–Se–Eu at 5.71 Å (147°), all parallel.", "This is the lowest state found from ten collinear starts. The list's distances and energies, per Eu, are from rougher runs with fewer k-points, on the structure relaxed from parallel spins. With the full k-points, and relaxed only where that promised a gain, this state lies 0.6 meV per Eu below parallel spins. Relaxing this order promised next to no gain, so its structure is the one to which the parallel start relaxed. The list leaves out further states, from +8.3 up.", "r²SCAN puts europium's filled 4f states too high, which often closes a gap. In that functional the crystal's electrons nearly fill whole bands, so the real one may well be a semiconductor.", "r²SCAN+rVV10 can choose the wrong magnetic order in a metal."]}}